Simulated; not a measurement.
{"formula": "Ca2Ni4Sb3As", "space_group": "P-4m2", "property": "band gap", "method": {"name": "HSE06, without phonons or spin–orbit coupling", "program": "dft", "known_error": "In our tests HSE06 closed several narrow gaps, of up to 0.3 eV, and an optical one of 0.75 eV. A zero can also be false where the real crystal has a lower symmetry."}, "structure": {"cell": {"a": 4.342, "c": 10.015}, "sites": [["Ca", "2g", 0, 0.5, 0.2494], ["Ni", "1a", 0, 0, 0], ["Ni", "1b", 0.5, 0.5, 0], ["Ni", "2g", 0, 0.5, 0.6181], ["Sb", "1c", 0.5, 0.5, 0.5], ["Sb", "2g", 0, 0.5, 0.868], ["As", "1d", 0, 0, 0.5]], "relaxed_in": "r²SCAN", "starting_structure": "a calculated one from the Alexandria database"}, "values": {"band_gap_eV": 0.0, "band_gap_with_spin_orbit_eV": null}, "ground_state": {"method": "r²SCAN", "program": "dft", "energy_above_hull_meV_per_atom": 35, "band_gap_eV": 0.0, "band_gap_with_spin_orbit_eV": 0.0, "magnetic_order": "none"}, "notes_on_the_results": {"notes": ["HSE06 with spin–orbit coupling wasn't run, since so plain a metal would have no gap with it either."]}, "run_times": {"this_property": ["HSE06 single point with band energies (10 atoms, 72 k-points, bands at 3 k-points): 34 s on 16 vCPUs (AMD EPYC)."]}}